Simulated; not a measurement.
{"formula": "Rb3Ru2Cl9", "space_group": "P6_3/mmc", "property": "spin–orbit splittings at the band edges", "method": {"name": "r²SCAN with spin–orbit coupling", "program": "dft", "known_error": "In our tests on 11 semiconductors with no atom heavier than tellurium, r²SCAN's split-off energies were typically 5% under the measured ones (in Carrier and Wei, arXiv:cond-mat/0403409), while its gaps are usually too narrow, and its spin splittings have had only one test against measurement (Sakano et al., arXiv:1205.3005)."}, "notes": ["The bands, and so the gap, were made self-consistent with spin–orbit coupling, with no atom moved.", "The crystal has an inversion, which with time reversal keeps every level twofold, so no band's spins are split."], "caution": "The crystal's structure or ground state is in some doubt; see the notes after the results.", "values": {"r²SCAN_gap_without_the_coupling_eV": 0.54, "r²SCAN_gap_with_the_coupling_eV": 0.54, "valence_top_at": "M", "conduction_bottom_at": "Γ", "valence_spin_splitting_meV": 0, "valence_spin_splitting_coefficient_α_eV_Å": 0, "conduction_spin_splitting_meV": 0, "conduction_spin_splitting_coefficient_α_eV_Å": 0}, "structure": {"cell": {"a": 6.962, "c": 16.932}, "sites": [["Rb", "2b", 0, 0, 0.25], ["Rb", "4f", "1/3", "2/3", 0.0719], ["Ru", "4f", "1/3", "2/3", 0.6724], ["Cl", "6h", 0.5007, 0.0014, 0.25], ["Cl", "12k", 0.1751, 0.3502, 0.5925]], "relaxed_in": "r²SCAN+rVV10", "starting_structure": "a calculated one from the Alexandria database"}, "ground_state": {"method": "r²SCAN+rVV10", "program": "dft", "energy_above_hull_meV_per_atom": 0, "magnetic_order": "none"}, "notes_on_the_results": {"notes": ["Without the coupling, neither edge is a threefold level that lies clear of the other bands, so no split-off energy is given.", "The remaining notes are on the crystal's structure and ground state.", "At its size, the gap in r²SCAN+rVV10 is typically 20 to 40% too narrow, by our tests, and can be under half the real one."]}, "run_times": {"this_property": ["r²SCAN single point (28 atoms, 32 k-points): 33 s on 4 vCPUs (Intel Xeon).", "r²SCAN single point (28 atoms, 81 k-points): 16 s on 16 vCPUs (Intel Xeon).", "r²SCAN single point with band energies, 2 runs (28 atoms, 50 k-points): 17 s (bands at 18 k-points) and 35 s (bands at 37 k-points) on 16 vCPUs (Intel Xeon).", "r²SCAN+SOC single point with band energies (28 atoms, 32 k-points, with a search for the band edges over many further k-points): 46 s on 16 vCPUs (Intel Xeon).", "Together these used 33 vCPU-minutes."]}}